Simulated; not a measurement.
{"formula": "Y6As2Te3Se", "space_group": "C2/m", "property": "optical response and colour of a metal", "method": {"name": "r²SCAN+rVV10", "program": "dft", "known_error": "In our tests on 21 metals, its reflectance near 633 nm missed the measured one by 4 percentage points in the median, but by 19 to 28 in copper, TiN and AuAl₂, and in an earlier test by 38 in VN."}, "notes": ["The spectrum is that of independent particles, without local fields or spin–orbit coupling. The free electrons' damping isn't calculated, but taken as 0.1 eV. The transitions between bands are smeared by 0.1 eV, and their lifetimes, which would smooth peaks and dips, are left out.", "A reflectance is a flat surface's at normal incidence, and the colour is that of its mirror reflection in daylight. They and ε are means over polarisations. The film is free-standing and has that mean ε, and the sunlight is AM1.5G. The sphere is far smaller than the wavelength, and a value for a range is a mean over photon energy. The dip is the lowest clear local minimum from 390 to 750 nm, and its place is only rough.", "The lowest plasmon is taken as the first energy at which ε₁ rises through zero with an ε₂ under 2, or under 5 if that zero is sharp. The strongest peak of energy loss can lie far higher."], "values": {"unscreened_plasma_energy_of_free_electrons_eV": 3.42, "least_unscreened_plasma_energy_over_polarisations_eV": 2.66, "polarisation_of_plasmon_and_onset": "in the direction in which the crystal conducts best", "lowest_plasmon_eV": 1.82, "interband_onset_eV": null, "width_of_clear_window_above_plasmon_eV": 0.0, "reflectance_percent": {"450 nm": 24, "550 nm": 22, "633 nm": 19, "650 nm": 20}, "permittivity_at_633_nm": {"ε1": 1.9, "ε2": 4.0}, "dip_in_reflectance": {"wavelength_nm": 630, "reflectance_percent": 19}, "interband_ε2": {"0.5 eV": 45, "0.75 eV": 9.7, "1 eV": 4.1, "1.25 eV": 7.9, "1.5 eV": 10, "2 eV": 3.9, "3 eV": 4.9, "5 eV": 9.4}, "colour_CIELAB": {"L*": 53, "a*": 0, "b*": -4, "C*": 4}, "sunlight_absorbed_by_an_opaque_piece_percent": 56, "daylight_through_a_10_nm_film_percent": 63, "width_of_hyperbolic_range_eV": 0.47, "absorption_of_a_small_sphere_in_water_um2_per_um3": {"400 to 700 nm": 15, "700 to 1350 nm": 18}, "mean_interband_ε2_from_800_to_2500_nm": 11}, "structure": {"cell": {"a": 18.515, "b": 4.178, "c": 8.517, "beta": 104.82}, "sites": [["Y", "4i", 0.1621, 0, 0.6053], ["Y", "4i", 0.1745, 0, 0.0648], ["Y", "4i", 0.4907, 0, 0.2641], ["As", "4i", 0.3332, 0, 0.167], ["Te", "2a", 0, 0, 0], ["Te", "4i", 0.335, 0, 0.6665], ["Se", "2c", 0, 0, 0.5]], "relaxed_in": "r²SCAN+rVV10", "starting_structure": "a calculated one from the Alexandria database"}, "ground_state": {"method": "r²SCAN+rVV10", "program": "dft", "energy_above_hull_meV_per_atom": 17, "magnetic_order": "none"}, "notes_on_the_results": {"notes": ["The free electrons' plasma energy is 3.42 eV (3.8 along b, 3.7 at 45° from c and 2.7 at 30° from a). The plasmon is given for light polarised in the direction in which the crystal conducts best. With the transitions between bands, the lowest plasmon lies at 1.82 eV, where that polarisation's ε₁ rises through zero and ε₂, with the free electrons' part, is 2.4. With such a loss a zero counts only if its width is under a fifth of its energy, and this one's width is 0.34 eV.", "Up to 8 eV, the mean ε₂ of the transitions between bands has local peaks of 13 at 1.4 eV and 9.7 at 4.6 eV. For light polarised in the direction in which the crystal conducts best, the ε₂ of the transitions between bands is already over 1 at 0.3 eV, the lowest energy that is looked at, so no onset is given. It is over 1 at the plasmon, so no clear window, in which it would stay under 1, opens there.", "At 633 nm, by axis, ε is 1.9 + 3.2i at 29° from c, 1.9 + 6.6i at 14° from a and 2.0 + 2.3i along b. Depending on the polarisation, the reflectance runs from 12 to 33%, a contrast of 21 points.", "Between 0.5 and 5 eV, a small sphere of it in water absorbs with its most prominent peak at 1.64 eV, where its cross-section for each volume is 39 μm² per μm³ and ε is −2.6 + 3.0i. The sphere's plasmon needs ε₁ near −3.5 and a small ε₂.", "From 0.82 eV to 1.29 eV the crystal is hyperbolic: ε₁ is negative for one polarisation and positive for another, and in both larger in size than ε₂. The loss matters least at 1.02 eV, where ε is −18 + 5.5i along b and 13 + 3.8i at 34° from c. Its lower end is set by the positive ε₁, and just beyond it ε is 3.3 + 3.3i at 34° from c. Its upper end is set by the positive ε₁, and just beyond it ε is 22 + 23i at 36° from c."]}, "run_times": {"this_property": ["r²SCAN+rVV10 single point with independent-particle optics (12 atoms, 192 k-points, 96-point k-mesh for the optics, 199 bands, k·p interpolation between the k-points): 68 s on 16 vCPUs (AMD EPYC)."]}}